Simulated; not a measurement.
{"formula": "MgVO3", "space_group": "Cmcm", "property": "magnetic ground state among collinear orders", "method": {"name": "r²SCAN+U (U = 1 eV on V)", "program": "dft", "known_error": "On oxides and halides with a U in our tests, it told rightly whether a magnet has a net moment or is an antiferromagnet in 158 of 184, missed measured ordered moments by 0.3 μB on average, and gave an order to 10 of 11 that really have none. Its competing phases and elements may have used one too. Put on one zero, their energies agreed within 0.13 meV per atom in nine of ten, but about one magnetic run in fifty ended in another state."}, "notes": ["The moments are spins alone, and a site's is that within a sphere whose radius is about 0.4 of its atom's shortest bond.", "A label such as O1 counts that element's sites, in the structure's order.", "A U can give moments to a compound with one d electron that really has none, as it does the metal SrVO₃, and VO₂, whose ions really pair."], "caution": "Some of these results are doubtful; see the notes after them.", "structure": {"cell": {"a": 5.258, "b": 10.106, "c": 5.228}, "sites": [["Mg", "4c", 0, 0.0744, 0.25], ["V", "4c", 0, 0.4294, 0.25], ["O", "4c", 0, 0.2662, 0.25], ["O", "8e", 0.2623, 0, 0]], "relaxed_in": "r²SCAN+U (U = 1 eV on V)", "starting_structure": "a calculated one from the Materials Project"}, "values": {"magnetic_order": "antiferromagnetic", "kind_of_order_is_decided_in_this_method": false, "net_moment_μB_per_formula_unit": 0.0, "site_moments_μB": {"V": [0.72, -0.72], "O1": [0.07, -0.07]}, "list_of_orders": [{"order": "the ground state's order (spins opposed in none of the V–V pairs at 2.98 Å, half at 5.19 Å, none at 5.23 Å and all at 5.26 Å)", "energy_meV_per_magnetic_atom": -0.4}, {"order": "parallel spins", "energy_meV_per_magnetic_atom": 0}, {"order": "spins opposed in none of the V–V pairs at 2.98 Å, all at 5.19 Å, none at 5.23 Å and none at 5.26 Å", "energy_meV_per_magnetic_atom": 0.1}, {"order": "spins opposed in 1/4 of the V–V pairs at 2.98 Å, half at 5.19 Å, half at 5.23 Å and all at 5.26 Å", "energy_meV_per_magnetic_atom": 2.1}, {"order": "spins opposed in all of the V–V pairs at 2.98 Å, half at 5.19 Å, none at 5.23 Å and all at 5.26 Å", "energy_meV_per_magnetic_atom": 10.1}]}, "ground_state": {"method": "r²SCAN+U", "program": "dft", "energy_above_hull_meV_per_atom": 0}, "notes_on_the_results": {"notes": ["By their coarse meshes of k-points, the list's energies can be several meV off.", "The magnetic order is undecided, since the lowest states are too close to rank with confidence. One of them has a net moment of 1.0 μB per formula unit, and the values are for another. Spins are parallel out to 2.98 Å, and opposed in half of the V–V pairs at 5.19 Å and in none at 5.23 Å.", "This is the lowest state found from 11 collinear starts. The list's distances and energies, per V, are from rougher runs with fewer k-points, on the structure relaxed from parallel spins. With the full k-points, and relaxed only where that promised a gain, this state lies 0.4 meV per V below parallel spins. Relaxing this order promised next to no gain, so its structure is the one to which the parallel start relaxed. The gap depends on the order: in r²SCAN+U and on the same k-points, another state, with a net moment of 1.0 μB per formula unit, has a gap that is 0.14 eV narrower. In the rougher runs, an opposed order at +2.1 meV per V has a gap in r²SCAN+U that is 0.19 eV wider than parallel spins'. The list leaves out further states, from +4.7 up.", "The electrons with a U may settle in several states, and this is the lowest that a search found in this cell."]}}